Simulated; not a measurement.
{"material": "amorphous Si₈₇O₇C₆ at 2.470 g/cm³", "nominal_atomic_percent": {"C": 6.0, "O": 7.0, "Si": 87.0}, "how_its_cells_were_made": "Learned potentials (NEPs) cooled 6 melts of about 100 atoms (starting temperature 2200 to 2400 K) at 4.8 to 21 K/ps, at the stated density. Of several coolings of each, the amorphous one of lowest energy was annealed by the learned potential PET-MAD. The amorphous ones were 3 from NEP89 and 3 from the NEP fitted to PBEsol. VASP, in r²SCAN+rVV10 without spin, then relaxed each glass's atoms at 0 K. Springs hindered gas molecules from forming while it was hot, and O from bonding to C or H. The density is an input. So fast a quench leaves far more dangling bonds than a real film has, and the composition may really crystallise or unmix.", "cells": 6, "density": {"method": "It's an input.", "g_per_cm3": 2.47}, "pressure": {"method": "The static pressure at that density, in r²SCAN+rVV10 by our DFT code.", "known_error": "It was within 1.5 GPa of VASP's in 19 films. It depends on the quench, and isn't a prediction of a deposited film's stress.", "gpa": 2.0}, "thermal_conductivity": {"method": "Calculated by the harmonic theory of Allen and Feldman, in r²SCAN+rVV10 without spin, by our plane-wave PAW DFT code. That relaxed each cell's atoms again at its volume, to 0.003 eV/Å, and found its force constants by perturbation theory, at 500 eV and the k-point (¼, ¼, ¼). They were interpolated to 4×4×4 wavevectors. The long-ranged forces of the Born charges are left out in every cell, where the filled and empty levels at that k-point, which may be a defect's, lie within 0.5 eV, and the levels there are smeared by 0.05 eV. A mode's diffusivity sums its couplings to the others by the heat flux, and we gave that sum's delta function a Gaussian's standard deviation of 1.2 meV, which is four spacings of the lower half of the modes. The modes have Bose–Einstein statistics, and the structure is frozen at every temperature. Anharmonicity, the long free paths of sound waves, any electrons' heat and a film's interfaces are left out.", "known_error": "It failed its check, and can read far too low. For 17 films of silicon nitride, silicon and carbon at room temperature, it gave a median 0.7 of the measured value, and 0.4 to 1.0 for eight in ten. It told them apart no better than one constant does. Hydrogenated silicon came out at a third of the measured value, and a bulk diamond-like carbon at under a tenth. Three carbon films read 0.8 to 1.5 at room temperature, and 0.4 to 0.9 at 100 K.", "numerical_tests": "In tests on ten networks' cells, more k-points moved the value at 300 K by 1% or less, and the Born charges' forces by up to 3%. Twice the atoms raised silicon's by 11%. VASP's force constants, with our own sum, agreed within about 1% in one cell.", "cautions": ["Some of these results are doubtful; see the notes after them."], "at_300_k_w_per_m_k": 0.734, "its_standard_error_over_the_cells": 0.01, "by_cell_at_300_k_w_per_m_k": {"1": 0.729, "2": 0.781, "3": 0.732, "4": 0.729, "5": 0.715, "6": 0.716}, "thermal_diffusivity_at_300_k_mm2_per_s": 0.409, "by_temperature_w_per_m_k": {"100 K": 0.428, "150 K": 0.57, "200 K": 0.653, "250 K": 0.702, "300 K": 0.734, "400 K": 0.768, "500 K": 0.786, "600 K": 0.796}, "notes_on_the_results": {"cautions": ["In cells 2 and 3, halving or doubling the Gaussian changes the value at 300 K by 10 to 11%.", "In cells 2, 3, 4, 5 and 6, halving or doubling the Gaussian changes the value at 100 K by 10 to 18%."]}}, "minimum_thermal_conductivity": {"method": "Cahill and Pohl's formula, for comparison, with the speeds of sound from Voigt's averages of VASP's r²SCAN+rVV10 elastic constants. For those a learned potential proposed how the ions follow a strain.", "known_error": "For 17 films, the value at 300 K was a median 0.75 of the measured one, and 0.55 to 1.5 for eight in ten. It told them apart no better than one constant does.", "longitudinal_and_transverse_speeds_km_per_s": [7.86, 4.5], "at_300_k_w_per_m_k": 1.1, "at_high_temperature_w_per_m_k": 1.4}, "thermodynamics": {"method": "Our harmonic sums over the same r²SCAN+rVV10 modes of our DFT code, at constant volume.", "known_error": "They weren't checked against measurements. They leave out anharmonicity, expansion, the glass transition and the configurational entropy.", "heat_capacity_j_per_g_k": {"100 K": 0.284, "150 K": 0.448, "200 K": 0.573, "250 K": 0.662, "300 K": 0.726, "400 K": 0.806, "500 K": 0.851, "600 K": 0.878}, "vibrational_entropy_at_300_k_j_per_k_and_mole_of_atoms": 19.0, "zero_point_energy_mev_per_atom": 67.5}, "vibrations": {"method": "Our sums over the same harmonic r²SCAN+rVV10 modes and Allen–Feldman diffusivities of our DFT code, with the cells pooled. A participation ratio is 1 where all atoms share a mode's energy equally.", "known_error": "They weren't checked against measurements. In four cells of various glasses, VASP's wavenumbers agreed within about 5 cm⁻¹ (root mean square). So small a cell describes the lowest band poorly, and overstates a localised mode's participation ratio.", "columns": ["per cent of the modes", "their mean diffusivity in mm²/s", "per cent of the conductivity at 300 K", "their mean participation ratio at Γ"], "by_wavenumber_per_cm": {"0 to 100": [4.4, 1.308, 18.1, 0.4], "100 to 200": [24.3, 0.546, 40.7, 0.52], "200 to 300": [12.6, 0.543, 19.5, 0.45], "300 to 400": [16.3, 0.329, 13.7, 0.45], "400 to 500": [22.5, 0.143, 7.1, 0.36], "500 to 600": [10.0, 0.045, 0.9, 0.17], "600 to 700": [2.6, 0.009, 0.0, 0.06], "700 to 800": [3.3, 0.013, 0.1, 0.05], "800 to 900": [1.6, 0.007, 0.0, 0.04], "900 to 1000": [0.9, 0.001, 0.0, 0.02], "1000 to 1100": [1.2, 0.01, 0.0, 0.03], "1100 to 1200": [0.3, 0.001, 0.0, 0.03]}}, "run_times": ["r²SCAN+rVV10 relaxation, perturbation theory and Allen–Feldman sums in our DFT code, 6 runs (100 atoms): 662 to 776 s each on 16 vCPUs (AMD EPYC)."]}